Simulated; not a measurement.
{"formula": "VFe4Ir", "space_group": "F-43m", "property": "magnetic ground state among collinear orders", "method": {"name": "r²SCAN", "program": "dft", "known_error": "On metals of V to Ni other than oxides and halides in our tests, it told rightly whether a magnet has a net moment or is an antiferromagnet in 82 of 96, made strong magnets' net moments 14% too large on average, and gave moments to 13 of 22 that have no magnetic order. Its competing phases and elements may have used any of our builds. Put on one zero, their energies agreed within 0.13 meV per atom in nine of ten, but about one magnetic run in fifty ended in another state."}, "notes": ["The moments are spins alone, and a site's is that within a sphere whose radius is about 0.4 of its atom's shortest bond.", "The values with spin–orbit coupling rest on a further run, with no atom moved and the spins started along c. All the others leave it out.", "Moments that are too large can reverse the polarisation's sign, as they do in iron.", "r²SCAN puts the magnetic metals Cr, Fe and Co too low in energy beside many of their compounds, so one that has been made can seem unstable, most of all where that element is among its competing phases.", "In our tests r²SCAN made most magnetic metals' net moments too large, a few by over half. A weak moment can be several times too large, and even a large one may not be real."], "caution": "Some of these results are doubtful; see the notes after them.", "structure": {"cell": {"a": 6.706}, "sites": [["V", "4a", 0, 0, 0], ["Fe", "16e", 0.625, 0.625, 0.625], ["Ir", "4c", 0.25, 0.25, 0.25]], "relaxed_in": "r²SCAN", "starting_structure": "a calculated one from the Alexandria database"}, "values": {"magnetic_order": "ferrimagnetic", "kind_of_order_is_decided_in_this_method": true, "net_moment_μB_per_formula_unit": 8.59, "magnetisation_T": 1.33, "site_moments_μB": {"V": -2.07, "Fe": 2.68, "Ir": 0.6}, "spin_polarisation_at_fermi_level_percent": -73, "with_spin_orbit": {"sizes_of_spin_moments_μB": {"V": 2.08, "Fe": 2.65, "Ir": 0.54}, "net_spin_moment_μB_per_formula_unit": 8.41}, "without_it_on_the_same_k_points": {"sizes_of_spin_moments_μB": {"V": 2.1, "Fe": 2.66, "Ir": 0.54}, "net_spin_moment_μB_per_formula_unit": 8.39}, "list_of_orders": [{"order": "the ground state's order (spins opposed in none of the Fe–Fe pairs at 2.37 Å and all of the Fe–V pairs at 2.78 Å)", "energy_meV_per_magnetic_atom": 0}, {"order": "spins opposed in 1/4 of the Fe–Fe pairs at 2.37 Å and 3/4 of the Fe–V pairs at 2.78 Å (1.3 μB on V)", "energy_meV_per_magnetic_atom": 142}, {"order": "spins opposed in 1/3 of the Fe–Fe pairs at 2.37 Å and half of the Fe–V pairs at 2.78 Å (1.5 μB on V)", "energy_meV_per_magnetic_atom": 191}]}, "ground_state": {"method": "r²SCAN", "program": "dft", "energy_above_hull_meV_per_atom": 133}, "notes_on_the_results": {"notes": ["By their coarse meshes of k-points, the list's energies can be several meV off.", "The polarisation is averaged over about 0.1 eV, and is negative since it favours the minority spin.", "Spins are parallel out to 2.37 Å, and opposed in all of the Fe–V pairs at 2.78 Å.", "This is the lowest state found from 13 collinear starts. The list's distances and energies, per V or Fe atom, are from rougher runs with fewer k-points, on the structure relaxed from parallel spins. Some spins of a parallel start turned over by themselves, so there is no relaxed parallel state to compare with. The list leaves out further states, from +205 up."]}}